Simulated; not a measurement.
{"formula": "Na2ZnGeO4", "space_group": "Pc", "property": "band gap under pressure", "method": {"name": "r²SCAN, from cells of slightly less and more volume with the shape and atoms relaxed, at 0 K", "program": "dft", "known_error": "In our tests of r²SCAN on nine mostly stiff crystals without moments, the gap's dE/d ln V was on average 1.0 eV from the measured one and its dE/dP 7 meV per GPa, though a soft crystal's error per GPa can be many times that."}, "notes": ["The remaining notes are on the crystal's structure and ground state.", "The gap in r²SCAN is typically 20 to 30% too narrow, by our tests."], "values": {"gap_slope_with_pressure_meV_per_GPa": 39.1, "gap_slope_with_log_volume_eV": -2.96, "least_direct_gap_slope_with_log_volume_eV": -2.36, "hydrostatic_bulk_modulus_GPa": 75.8}, "structure": {"cell": {"a": 5.314, "b": 5.573, "c": 8.9, "beta": 126.57}, "sites": [["Na", "2a", 0, 0.1793, 0], ["Na", "2a", 0.2526, 0.3197, 0.7552], ["Zn", "2a", 0.5157, 0.1864, 0.5054], ["Ge", "2a", 0.7675, 0.3157, 0.2527], ["O", "2a", 0.1222, 0.2939, 0.2784], ["O", "2a", 0.4788, 0.1544, 0.0501], ["O", "2a", 0.658, 0.3795, 0.7268], ["O", "2a", 0.8331, 0.206, 0.4584]], "relaxed_in": "r²SCAN", "starting_structure": "a measured one from the Crystallography Open Database"}, "ground_state": {"method": "r²SCAN", "program": "dft", "energy_above_hull_meV_per_atom": 0, "band_gap_eV": 3.31, "magnetic_order": "none"}, "notes_on_the_results": {"notes": ["With 2% less and more volume (steps of 0.02 in ln V), and the shape and atoms relaxed, the pressure changes by +1.56 and −1.48 GPa, which is a bulk modulus of 75.8 GPa. Each 1% of volume changes a by 0.49%, b by 0.48% and c by 0.19%, and the angles too.", "The r²SCAN gap changes by +59 meV when squeezed and by −60 meV when stretched, so dE/d ln V is −2.96 eV and dE/dP is 39.1 meV per GPa.", "The least direct gap changes by +47 meV when squeezed and by −47 meV when stretched, so its dE/d ln V is −2.36 eV and its dE/dP is 31.1 meV per GPa."]}, "run_times": {"this_property": ["r²SCAN relaxation in a fixed cell, 9 runs (16 atoms, 200 k-points): from 16 s (1 step) to 38 s (5 steps) on 16 vCPUs (AMD EPYC), summing to 3.9 min.", "r²SCAN single point with band energies, 3 runs (16 atoms, 48 k-points, bands at 55 k-points): 11 to 39 s each on 16 vCPUs (AMD EPYC), summing to 63 s.", "Together these used 79 vCPU-minutes."]}}